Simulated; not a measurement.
{"formula": "Li4TbHo3Te8", "space_group": "R-3m", "property": "band gap", "method": {"name": "HSE06, without phonons or spin–orbit coupling, but for the values that name the coupling", "program": "our DFT code", "known_error": "In our tests on six semiconductors with 4f electrons in the core, HSE06's gap was narrower than the measured one, mostly an edge of absorption, by 0.35 eV on average and by up to 0.6."}, "notes": ["Whether the gap is direct is left open, since the calculated cell is nearly 4 copies of a smaller one, whose bands it folds together.", "Real 4f levels can lie within the gap, and absorb light below it.", "The remaining notes are on the crystal's structure and ground state.", "Tb and Ho are calculated as trivalent, with their 4f electrons held in the core, so those moments and levels are left out. Their PAW files are pslibrary's, regenerated with an added f projector that was set by agreement with VASP.", "The ground state's values with spin–orbit coupling are our DFT code's without it, plus the changes that VASP finds in r²SCAN, since our DFT code can't add it with our PAW files that hold 4f electrons in the core."], "caution": "The crystal's structure or ground state is in some doubt; see the notes after the results.", "structure": {"cell": {"a": 8.615, "c": 21.027}, "sites": [["Li", "3a", 0, 0, 0], ["Li", "9e", 0.5, 0, 0], ["Tb", "3b", 0, 0, 0.5], ["Ho", "9d", 0.5, 0, 0.5], ["Te", "6c", 0, 0, 0.2511], ["Te", "18h", 0.1657, 0.8343, 0.0819]], "relaxed_in": "r²SCAN+rVV10", "starting_structure": "a calculated one from the Alexandria database"}, "values": {"band_gap_eV": 1.55, "gap_type": null, "least_direct_gap_eV": null, "band_gap_with_spin_orbit_eV": 1.25}, "ground_state": {"method": "r²SCAN+rVV10", "program": "our DFT code", "energy_above_hull_meV_per_atom": 0, "band_gap_eV": 1.23, "band_gap_with_spin_orbit_eV": 0.93, "magnetic_order_without_4f_moments": "none"}, "notes_on_the_results": {"notes": ["The gap with spin–orbit coupling is HSE06's, less the 0.30 eV that the coupling takes from the gap in VASP's r²SCAN on this structure. That is only an estimate, and may be too wide, since VASP's band edges weren't searched for. The coupling can't be added in our DFT code, since our PAW files with 4f electrons in the core are only scalar-relativistic.", "The remaining notes are on the crystal's structure and ground state.", "The ground state's band edges weren't searched for again with spin–orbit coupling, so its gap with that may be too wide."]}, "run_times": {"this_property": ["Our DFT code, HSE06 single point (16 atoms, 50 k-points): 2.1 min on 16 vCPUs (Intel Xeon)."]}}